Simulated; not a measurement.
{"formula": "Ti6BAs2", "space_group": "P-62m", "property": "plasma frequency and Fermi velocity", "method": {"name": "r²SCAN", "program": "The DFT code and BoltzTraP2 26.3.1", "known_error": "In our tests on 28 metals, its plasma frequencies missed the measured ones by 13% in the median and were mostly too high, most of all in the magnets Fe and FeSn, at 1.7 and 2.6 times the measured."}, "notes": ["BoltzTraP2 interpolated the bands from 140 irreducible k-points. The sums over the Fermi surface are at 300 K, without spin–orbit coupling. The plasma frequency is Drude's, unscreened. All electrons are taken to have one mean free path λ, which isn't calculated. Correlations that make electrons heavier are left out."], "values": {"plasma_frequency_eV": 1.99, "rms_fermi_velocity_1e5_m_per_s": 2.49, "resistivity_times_mean_free_path_1e-16_ohm_m2": 33.1, "lowest_plasma_frequency_eV": 1.24, "highest_plasma_frequency_eV": 2.96, "resistivity_times_mean_free_path_along_best_axis_1e-16_ohm_m2": 15.5, "resistivity_times_mean_free_path_along_worst_axis_1e-16_ohm_m2": 75.9}, "structure": {"cell": {"a": 6.692, "c": 3.43}, "sites": [["Ti", "3f", 0.397, 0, 0], ["Ti", "3g", 0.7653, 0, 0.5], ["B", "1a", 0, 0, 0], ["As", "2d", "1/3", "2/3", 0.5]], "relaxed_in": "r²SCAN", "starting_structure": "a calculated one from the Open Quantum Materials Database"}, "ground_state": {"method": "r²SCAN", "program": "dft", "energy_above_hull_meV_per_atom": 0, "magnetic_order": "none"}, "notes_on_the_results": {"notes": ["The plasma frequency is 1.24 eV in the ab plane and 2.96 along c, with a root mean square of 1.99. On their own k-mesh, these sums have 0.36 states per eV and atom at the Fermi level.", "The resistivity times λ is 75.9 × 10⁻¹⁶ Ω m² in the ab plane and 15.5 along c, with a harmonic mean of 33.1."]}, "run_times": {"this_property": ["r²SCAN single point with band energies, 2 runs (9 atoms, 432 k-points): 22 s (bands at 64 k-points) and 24 s (bands at 140 k-points) on 4 vCPUs (AMD EPYC).", "r²SCAN single point with band energies (9 atoms, 432 k-points, bands at 320 k-points): 21 s on 16 vCPUs (AMD EPYC).", "BoltzTraP2, band interpolation and Boltzmann transport, 2 runs (9 atoms, 7 bands): 4 s (64 irreducible k-points) and 4 s (140 irreducible k-points) on 4 vCPUs (AMD EPYC).", "Together these used 9.2 vCPU-minutes."]}}